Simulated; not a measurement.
{"formula": "TiGeTe6", "space_group": "C2/m", "property": "quasiparticle band gap", "method": {"name": "G₀W₀ from r²SCAN, without phonons or spin–orbit coupling, but for the values that name the coupling", "program": "dft", "known_error": "In our tests on nine chalcogenides, nitrides and silicides of early transition metals, G₀W₀ from r²SCAN missed the measured gap by 0.15 eV on average, and was usually too wide."}, "notes": ["For the gap with spin–orbit coupling, each band edge is moved as the coupling moves it in r²SCAN.", "The DFT code gives the quasiparticle levels, and our own scripts extrapolate them in plane waves and k-points and interpolate them onto a denser mesh of k-points.", "Coordinates of k are in the reciprocal axes of the conventional cell."], "caution": "Some of these results are doubtful; see the notes after them.", "values": {"band_gap_eV": 0.65, "gap_type": "indirect", "valence_top_at": "zone-boundary point k = (0, 0, 0.5)", "conduction_bottom_at": "near k = (1, 0.19, −0.5)", "least_direct_gap_eV": 0.82, "least_direct_gap_at": "zone-boundary point k = (1, 0, −0.5)", "numerical_error_eV": 0.07, "quasiparticle_weight_at_valence_top": 0.74, "quasiparticle_weight_at_conduction_bottom": 0.74, "gap_between_the_same_states_in_r²SCAN_eV": 0.39, "gap_between_the_same_states_with_bare_exchange_eV": 4.1, "band_gap_with_spin_orbit_eV": 0.59, "least_direct_gap_with_spin_orbit_eV": 0.71}, "structure": {"cell": {"a": 14.289, "b": 3.916, "c": 17.631, "beta": 104.96}, "sites": [["Ti", "4i", 0.2357, 0, 0.2598], ["Ge", "4i", 0.2203, 0, 0.4066], ["Te", "4i", 0.0893, 0, 0.1163], ["Te", "4i", 0.1281, 0, 0.6545], ["Te", "4i", 0.1831, 0, 0.8202], ["Te", "4i", 0.3456, 0, 0.9812], ["Te", "4i", 0.3746, 0, 0.5361], ["Te", "4i", 0.4149, 0, 0.7459]], "relaxed_in": "r²SCAN+rVV10", "starting_structure": "a calculated one from the Materials Project"}, "ground_state": {"method": "r²SCAN+rVV10", "program": "dft", "energy_above_hull_meV_per_atom": 0, "band_gap_eV": 0.38, "band_gap_with_spin_orbit_eV": 0.33, "magnetic_order": "none"}, "notes_on_the_results": {"notes": ["G₀W₀ starts from r²SCAN without rVV10, whose gap on this structure is 0.39 eV.", "In r²SCAN+rVV10 the valence-band top is at a point near k = (0.13, 0.12, −0.03), where G₀W₀'s band is too near its own top to tell which is higher.", "On 12 k-points, with the screening and the empty bands cut off at 100 eV, G₀W₀'s gap is an unconverged 0.65 eV. Extrapolating the mesh, from 5 and 12 points, changes that by +0.01 eV. Extrapolating the basis, by runs with harder PAW files and cutoffs of up to 260 eV on a coarser mesh, and by a remainder that is fitted to higher cutoffs in small cells, changes it by −0.01 eV. An edge lies between the mesh's points, where the correction is interpolated. The numerical error is about ±0.07 eV, mostly from the basis."]}, "run_times": {"this_property": ["G₀W₀@r²SCAN quasiparticle energies with their ground state, 3 runs (16 atoms): from 43 s (5 k-points, 1,204 bands, 100 eV screening cutoff) to 61 s (3 k-points, 1,286 bands, 105 eV screening cutoff) on 4 vCPUs, summing to 2.5 min.", "G₀W₀@r²SCAN quasiparticle energies with their ground state, 2 runs (16 atoms): 38 s (12 k-points, 1,204 bands, 100 eV screening cutoff) and 51 s (3 k-points, 2,416 bands, 165 eV screening cutoff) on 16 vCPUs (AMD EPYC).", "G₀W₀@r²SCAN quasiparticle energies with their ground state (16 atoms, 3 k-points, 4,659 bands, 260 eV screening cutoff): 2.6 min on 60 vCPUs (Intel Xeon).", "r²SCAN+rVV10 single point with band energies, 2 runs (16 atoms, 60 k-points): 30 s (bands at 4 k-points) and 38 s (bands at 3 k-points) on 4 vCPUs (Intel Xeon).", "r²SCAN single point (16 atoms, 24 k-points): 12 s on 4 vCPUs (AMD EPYC).", "r²SCAN single point (16 atoms, 90 k-points): 7 s on 16 vCPUs (AMD EPYC).", "r²SCAN single point with band energies, 4 runs (16 atoms, 60 k-points): from 11 s (bands at 11 k-points) to 37 s (bands at 88 k-points) on 16 vCPUs (AMD EPYC), summing to 91 s.", "r²SCAN+SOC single point with band energies (16 atoms, 40 k-points, with a search for the band edges over many further k-points): 56 s on 16 vCPUs (Intel Xeon).", "r²SCAN single point with band energies (16 atoms, 60 k-points, bands at 4 k-points): 33 s on 4 vCPUs (Intel Xeon 6975P-C).", "Together these used 4.0 vCPU-hours."]}}